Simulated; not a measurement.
{"formula": "AcAg2BS4", "space_group": "I222", "property": "band gap", "method": {"name": "HSE06, without phonons or spin–orbit coupling, but for the values that name the coupling", "program": "dft", "known_error": "In our tests on 80 compounds of Cu or Ag, HSE06 missed the measured gap by 0.35 eV on average, and was usually too narrow."}, "notes": ["The change that spin–orbit coupling makes to the gap is from HSE06 made self-consistent with it.", "Coordinates of k are in the reciprocal axes of the conventional cell."], "structure": {"cell": {"a": 6.583, "b": 6.592, "c": 7.433}, "sites": [["Ag", "4i", 0, 0, 0.2382], ["Ac", "2b", 0.5, 0, 0], ["B", "2d", 0, 0.5, 0], ["S", "8k", 0.1742, 0.3272, 0.1436]], "relaxed_in": "r²SCAN", "starting_structure": "a calculated one from the Alexandria database"}, "values": {"band_gap_eV": 1.53, "gap_type": "direct", "valence_top_at": "zone-boundary point k = (0, 0, 1)", "conduction_bottom_at": "zone-boundary point k = (0, 0, 1)", "least_direct_gap_eV": 1.53, "band_gap_with_spin_orbit_eV": 1.54, "least_direct_gap_with_spin_orbit_eV": 1.54}, "ground_state": {"method": "r²SCAN", "program": "dft", "energy_above_hull_meV_per_atom": 22, "band_gap_eV": 1.01, "band_gap_with_spin_orbit_eV": 1.02, "magnetic_order": "none"}, "run_times": {"this_property": ["HSE06 single point with band energies, 2 runs (8 atoms, bands at 1 k-point): 11 s (3×3×3 k-mesh) and 24 s (108 k-points) on 16 vCPUs (Intel Xeon).", "HSE06+SOC single point with band energies (8 atoms, 3×3×3 k-mesh, bands at 1 k-point): 1.9 min on 32 vCPUs (Intel Xeon).", "Together these used 71 vCPU-minutes."]}}